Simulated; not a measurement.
{"material": "amorphous SiO₂/largely crystalline HfO₂ with an oxide layer of 75% Ge and 25% Ba", "family": "dipole layers between amorphous silica and largely crystalline hafnia", "design": {"dopant": "Ba", "codopant": "Ge", "share": 75}, "added_cations_1e14_per_cm2": {"Ba": 1.81, "Ge": 5.44}, "method": "Learned potentials made this structure. NEP89 quenched the two films, and PET-MAD relaxed them, and then, with every mass set to 25 u, melted the middle of the stack at 5000 K, held it at 3200 K for 4.5 ps, cooled it to 1400 K in 9 ps and then to 100 K, and relaxed it. r²SCAN at 500 eV (PAW, Γ point, dipole correction) then relaxed it for up to 12 steps, towards 0.12 eV/Å. Atoms tagged 0 stayed where the potentials put them, and those tagged 2 moved as one body. The undoped stacks' and crystalline oxides' values were calculated beforehand in the DFT code, with the same PAW files. A threshold shift is the vacuum step of a blank, which is the same stack with a layer of HfO₂, less this stack's.", "check_against_measurements": "This method missed its check: for six elements, differences between mean shifts were 0.32 V off, where 0.25 was allowed and predicting no change gives 0.44. That supports a large change's direction, and not its size. The other quantities are unchecked. No measured shift was compared for Ba. No measured shift was compared for Ge.", "limits": "There is no silicon channel, gate metal or fixed charge, and the layer was put at the interface by hand. The potentials have no explicit long-range electrostatics. PET-MAD's energies favour large dipoles more than r²SCAN's do, so it probably exaggerates differences between layers. The slab's free faces can set its gap. The melt's height is fixed by an assumed volume for each oxide, which the added thickness mostly repeats.", "note": "This is one small glass. Its step scatters from glass to glass by 0.6 to 1.2 V, depending on the layer, so only the mean of many is a prediction. A state's shares are as the DFT code divides it among the atoms, and another division would give other shares.", "zero_of_the_shifts": "The blank only adds HfO₂ to HfO₂, which should shift nothing, yet its vacuum step lies 0.26 ± 0.05 V from that of the stack with no layer, for an unknown cause. So the zero of these shifts is unsure by about that much, and those from the blank were mostly more negative than the measured ones.", "threshold_shift_of_all_cells_V": {"mean": -0.513, "standard_error": 0.077, "cells": 126, "mean_from_the_stack_with_no_layer": -0.243}, "r2SCAN": {"vacuum_step_hafnia_less_silica_eV": 0.285, "slab_gap_eV": 3.19, "highest_filled_state_shares": {"Si": 0.0, "O": 0.96, "Hf": 0.04, "Ba": 0.0, "Ge": 0.0}, "lowest_empty_state_shares": {"Si": 0.08, "O": 0.61, "Hf": 0.04, "Ba": 0.02, "Ge": 0.25}, "threshold_shift_V": -0.906, "largest_force_left_eV_per_angstrom": 0.097, "dopants": {"Ba": {"effective_coordination_number": 6.14, "oxygen_bond_angstrom": 2.698, "share_of_its_oxygens_on_Si": 0.5, "share_of_its_oxygens_on_Hf": 0.33}, "Ge": {"effective_coordination_number": 4.04, "oxygen_bond_angstrom": 1.77, "share_of_its_oxygens_on_Si": 0.5, "share_of_its_oxygens_on_Hf": 0.36}}, "Si_O_Si_bridges": 41, "oxygens_on_one_Si": 14, "O_O_bonds": 0}, "structure_from_the_learned_potentials": {"cell_angstrom": [10.5, 10.5, 30.0], "elements": "Si O O Si Si O O O O Si O O O Si O Si O Si O O O O Si O Si Si Si Si O O Si O O O Si Si Si Si O O O O Si O O O Si O O O O O O O O Si O O O O O O O O O Si O Si O Si O Si O O O Hf O O Hf O Hf Hf Hf O O Hf Hf O Hf O O O Hf O Hf O O O O O Hf Hf O O Hf O Hf O O O O O O Hf Hf O O Hf O O O O O Hf O Hf O O O Hf O Hf O O O Hf Hf O O Hf O O O O O O O O O Ba Ge Ge O Ge Ge Ba O O O O O Ge O Ge O O", "tags": "0111101011101010110111000111001100110100100001010011111111011110001000012122112121212112222112111121222122111121111221221211222222122112121121211111111111111111111111", "positions_angstrom": [[6.169, 8.598, 8.781], [7.835, 10.028, 11.803], [9.788, 2.862, 10.415], [9.243, 10.006, 10.985], [9.867, 6.969, 14.664], [3.147, 6.063, 7.022], [3.48, 6.919, 11.312], [7.966, 6.501, 6.278], [5.42, 8.199, 10.152], [7.584, 0.729, 12.874], [1.583, 4.252, 12.297], [3.481, 0.656, 8.442], [8.992, 6.388, 15.887], [1.668, 5.991, 7.712], [5.896, 7.169, 12.577], [1.436, 3.488, 6.413], [0.038, 0.074, 11.763], [2.735, 3.828, 13.344], [7.749, 8.847, 8.972], [4.226, 3.29, 18.812], [4.968, 1.32, 10.477], [1.898, 9.672, 13.249], [9.06, 3.06, 6.758], [9.16, 4.525, 7.403], [2.323, 1.757, 8.629], [9.336, 3.059, 11.963], [3.379, 9.244, 13.725], [2.02, 7.265, 10.664], [2.502, 4.258, 5.4], [5.231, 5.897, 5.622], [8.594, 7.649, 9.759], [7.921, 2.268, 12.251], [0.892, 1.212, 9.151], [1.892, 6.64, 9.192], [4.804, 7.834, 11.591], [0.416, 5.355, 12.443], [6.396, 6.218, 6.766], [1.58, 10.101, 11.727], [6.425, 4.864, 7.703], [9.197, 1.808, 7.792], [8.811, 7.59, 13.526], [5.918, 7.503, 7.621], [6.14, 3.351, 7.126], [2.119, 2.193, 7.077], [5.834, 2.175, 8.196], [2.916, 2.785, 9.775], [3.899, 4.96, 6.049], [2.542, 0.837, 11.424], [10.445, 3.09, 5.818], [4.702, 3.563, 6.377], [4.101, 5.823, 18.832], [3.76, 2.905, 12.402], [0.823, 6.609, 11.54], [9.467, 4.694, 12.052], [4.34, 9.15, 12.437], [3.586, 1.99, 11.047], [7.368, 5.335, 13.802], [8.951, 0.509, 9.791], [7.493, 2.953, 6.244], [3.192, 7.815, 14.459], [7.882, 6.697, 10.887], [1.872, 8.882, 10.695], [8.8, 0.333, 13.944], [9.209, 6.753, 8.61], [0.376, 6.528, 6.791], [5.028, 0.92, 8.86], [9.679, 8.524, 10.554], [9.854, 1.72, 9.274], [5.696, 10.062, 8.36], [9.309, 6.097, 7.161], [1.32, 4.409, 7.773], [3.632, 10.301, 16.44], [7.383, 10.113, 22.783], [9.844, 3.094, 17.874], [2.129, 2.378, 24.548], [5.633, 3.749, 23.073], [4.525, 4.35, 16.427], [0.307, 8.457, 18.891], [3.885, 6.333, 24.176], [1.956, 8.8, 20.917], [2.132, 3.748, 23.075], [5.424, 9.814, 19.205], [9.132, 9.0, 23.075], [5.862, 1.023, 20.058], [5.635, 5.188, 24.599], [7.412, 2.235, 20.567], [0.388, 7.196, 20.495], [7.381, 7.588, 22.591], [0.385, 6.334, 24.176], [0.38, 7.586, 22.591], [9.132, 7.629, 24.549], [7.313, 8.891, 18.936], [1.133, 1.942, 17.332], [5.634, 10.438, 24.598], [2.412, 4.723, 19.195], [5.604, 8.758, 20.94], [9.156, 8.72, 20.898], [8.891, 3.64, 20.813], [2.13, 7.628, 24.551], [2.2, 3.188, 14.778], [2.132, 8.998, 23.077], [7.384, 6.334, 24.175], [3.877, 7.586, 22.592], [3.919, 10.286, 14.843], [0.383, 1.085, 24.173], [0.382, 10.112, 22.785], [2.096, 9.584, 19.12], [6.256, 7.224, 15.812], [1.98, 3.787, 17.356], [9.09, 6.241, 20.628], [0.379, 2.336, 22.589], [5.054, 10.148, 17.182], [0.439, 5.462, 19.096], [9.054, 4.742, 19.21], [7.353, 7.311, 20.435], [9.132, 10.438, 24.599], [3.876, 2.336, 22.59], [5.609, 4.616, 18.138], [0.384, 4.864, 22.786], [2.133, 10.437, 24.599], [2.246, 6.242, 20.622], [5.63, 2.379, 24.544], [7.334, 5.794, 18.839], [4.077, 7.155, 20.541], [2.135, 5.186, 24.6], [3.883, 1.085, 24.174], [9.13, 2.379, 24.545], [3.883, 4.863, 22.785], [5.63, 7.629, 24.547], [9.133, 3.75, 23.073], [2.17, 6.103, 16.43], [7.383, 1.086, 24.172], [3.882, 10.112, 22.785], [2.887, 1.098, 16.96], [2.393, 3.444, 20.715], [5.632, 9.0, 23.074], [4.081, 2.234, 20.465], [7.378, 2.338, 22.588], [5.7, 3.403, 21.002], [9.218, 9.914, 19.205], [9.134, 5.188, 24.599], [3.433, 0.466, 19.695], [7.384, 4.865, 22.783], [5.752, 6.23, 20.843], [10.253, 2.573, 13.237], [3.568, 5.007, 14.067], [3.866, 8.483, 19.012], [8.768, 0.851, 20.363], [8.349, 0.541, 17.578], [5.81, 3.185, 14.381], [2.051, 7.687, 15.765], [8.38, 2.269, 17.341], [8.326, 2.461, 15.556], [7.295, 5.922, 15.587], [7.559, 6.655, 12.623], [7.09, 9.501, 15.668], [6.989, 4.486, 16.491], [0.289, 5.818, 13.984], [0.318, 1.185, 15.739], [2.515, 9.074, 16.824], [0.641, 0.533, 18.691], [9.652, 1.687, 14.619], [7.309, 3.065, 18.556], [2.894, 4.545, 15.855], [0.396, 8.066, 15.281], [6.248, 0.752, 13.679]]}, "structure_after_r2SCAN": {"cell_angstrom": [10.5, 10.5, 30.0], "elements": "Si O O Si Si O O O O Si O O O Si O Si O Si O O O O Si O Si Si Si Si O O Si O O O Si Si Si Si O O O O Si O O O Si O O O O O O O O Si O O O O O O O O O Si O Si O Si O Si O O O Hf O O Hf O Hf Hf Hf O O Hf Hf O Hf O O O Hf O Hf O O O O O Hf Hf O O Hf O Hf O O O O O O Hf Hf O O Hf O O O O O Hf O Hf O O O Hf O Hf O O O Hf Hf O O Hf O O O O O O O O O Ba Ge Ge O Ge Ge Ba O O O O O Ge O Ge O O", "tags": "0111101011101010110111000111001100110100100001010011111111011110001000012122112121212112222112111121222122111121111221221211222222122112121121211111111111111111111111", "positions_angstrom": [[6.169, 8.598, 8.781], [7.898, 10.029, 11.838], [9.819, 2.883, 10.391], [9.297, 10.007, 11.008], [9.944, 7.045, 14.676], [3.147, 6.063, 7.022], [3.522, 6.878, 11.286], [7.966, 6.501, 6.278], [5.446, 8.16, 10.139], [7.67, 0.756, 12.892], [1.695, 4.324, 12.346], [3.481, 0.656, 8.442], [9.036, 6.566, 15.918], [1.668, 5.991, 7.712], [5.941, 7.102, 12.551], [1.436, 3.488, 6.413], [0.103, 0.051, 11.779], [2.85, 3.843, 13.366], [7.749, 8.847, 8.972], [4.439, 3.164, 18.837], [4.986, 1.326, 10.463], [2.025, 9.739, 13.273], [9.06, 3.06, 6.758], [9.16, 4.525, 7.403], [2.323, 1.757, 8.629], [9.419, 3.076, 11.958], [3.485, 9.194, 13.71], [2.059, 7.262, 10.673], [2.502, 4.258, 5.4], [5.231, 5.897, 5.622], [8.618, 7.669, 9.759], [8.008, 2.279, 12.242], [0.892, 1.212, 9.151], [1.892, 6.64, 9.192], [4.849, 7.783, 11.582], [0.488, 5.378, 12.481], [6.396, 6.218, 6.766], [1.652, 10.106, 11.75], [6.425, 4.864, 7.703], [9.197, 1.808, 7.792], [8.9, 7.67, 13.517], [5.918, 7.503, 7.621], [6.14, 3.351, 7.126], [2.119, 2.193, 7.077], [5.834, 2.175, 8.196], [2.939, 2.8, 9.75], [3.899, 4.96, 6.049], [2.556, 0.866, 11.381], [10.445, 3.09, 5.818], [4.702, 3.563, 6.377], [4.299, 5.703, 18.837], [3.826, 2.912, 12.38], [0.866, 6.641, 11.572], [9.563, 4.704, 12.038], [4.405, 9.12, 12.391], [3.613, 2.011, 11.036], [7.522, 5.379, 13.825], [8.969, 0.518, 9.824], [7.493, 2.953, 6.244], [3.228, 7.733, 14.352], [7.953, 6.723, 10.911], [1.94, 8.883, 10.717], [8.904, 0.366, 13.933], [9.209, 6.753, 8.61], [0.376, 6.528, 6.791], [5.028, 0.92, 8.86], [9.727, 8.548, 10.505], [9.854, 1.72, 9.274], [5.696, 10.062, 8.36], [9.309, 6.097, 7.161], [1.32, 4.409, 7.773], [3.838, 10.188, 16.443], [7.649, 9.946, 22.793], [10.063, 2.96, 17.888], [2.396, 2.21, 24.558], [5.9, 3.582, 23.083], [4.681, 4.262, 16.458], [0.574, 8.295, 18.895], [4.151, 6.165, 24.186], [2.227, 8.638, 20.923], [2.399, 3.58, 23.085], [5.663, 9.676, 19.216], [9.399, 8.832, 23.086], [6.099, 0.879, 20.077], [5.902, 5.02, 24.609], [7.653, 2.096, 20.584], [0.632, 7.046, 20.515], [7.648, 7.42, 22.602], [0.651, 6.167, 24.186], [0.646, 7.419, 22.601], [9.399, 7.461, 24.559], [7.556, 8.764, 18.925], [1.33, 1.824, 17.317], [5.901, 10.27, 24.608], [2.64, 4.572, 19.261], [5.853, 8.61, 20.936], [9.418, 8.579, 20.885], [9.136, 3.484, 20.798], [2.396, 7.46, 24.561], [2.299, 3.186, 14.779], [2.398, 8.831, 23.087], [7.651, 6.166, 24.185], [4.144, 7.419, 22.602], [4.134, 10.132, 14.85], [0.649, 0.917, 24.183], [0.649, 9.944, 22.795], [2.341, 9.439, 19.136], [6.281, 7.243, 15.731], [2.169, 3.683, 17.389], [9.323, 6.099, 20.646], [0.645, 2.168, 22.599], [5.251, 10.066, 17.204], [0.676, 5.319, 19.131], [9.289, 4.625, 19.232], [7.587, 7.173, 20.443], [9.399, 10.27, 24.609], [4.143, 2.168, 22.6], [5.804, 4.51, 18.178], [0.651, 4.696, 22.796], [2.4, 10.269, 24.61], [2.489, 6.078, 20.669], [5.897, 2.211, 24.554], [7.569, 5.674, 18.847], [4.304, 7.022, 20.55], [2.402, 5.018, 24.611], [4.15, 0.917, 24.184], [9.396, 2.211, 24.555], [4.15, 4.695, 22.796], [5.897, 7.461, 24.557], [9.4, 3.582, 23.083], [2.283, 6.032, 16.403], [7.65, 0.918, 24.182], [4.149, 9.944, 22.796], [3.082, 1.007, 16.884], [2.634, 3.274, 20.752], [5.899, 8.832, 23.085], [4.334, 2.082, 20.486], [7.645, 2.171, 22.599], [5.955, 3.262, 20.999], [9.464, 9.753, 19.177], [9.4, 5.02, 24.609], [3.67, 0.333, 19.683], [7.65, 4.697, 22.793], [5.982, 6.086, 20.826], [10.349, 2.585, 13.216], [3.747, 4.959, 14.102], [4.108, 8.348, 19.007], [8.993, 0.706, 20.293], [8.586, 0.406, 17.523], [5.957, 3.248, 14.38], [2.187, 7.615, 15.742], [8.596, 2.137, 17.362], [8.491, 2.452, 15.594], [7.376, 5.974, 15.616], [7.638, 6.698, 12.652], [7.249, 9.481, 15.66], [7.136, 4.52, 16.488], [0.301, 5.836, 14.016], [0.481, 1.153, 15.696], [2.744, 8.949, 16.819], [0.876, 0.379, 18.637], [9.791, 1.693, 14.62], [7.503, 2.932, 18.535], [3.043, 4.471, 15.908], [0.539, 8.079, 15.285], [6.338, 0.794, 13.699]]}, "run_times": ["melt and quench of 2 cells with the learned potential PET-MAD, 64 runs (166 atoms): 2,185 to 6,612 s each on 4 vCPUs (AMD EPYC, Intel Xeon).", "r²SCAN relaxation, 128 runs (166 atoms): 106 to 1,053 s each on 16 vCPUs (AMD EPYC, Intel Xeon).", "HSE06 single point, 4 runs (166 atoms): 388 to 528 s each on 16 vCPUs (AMD EPYC)."]}